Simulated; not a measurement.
{"formula": "Sc4BBr5", "space_group": "C2/m", "property": "optical response and colour of a metal", "method": {"name": "r²SCAN", "program": "dft", "known_error": "In our tests on 21 metals, its reflectance near 633 nm missed the measured one by 4 percentage points in the median, but by 19 to 28 in copper, TiN and AuAl₂, and in an earlier test by 38 in VN."}, "notes": ["The spectrum is that of independent particles, without local fields or spin–orbit coupling. The free electrons' damping isn't calculated, but taken as 0.1 eV. The transitions between bands are smeared by 0.1 eV, and their lifetimes, which would smooth peaks and dips, are left out.", "A reflectance is a flat surface's at normal incidence, and the colour is that of its mirror reflection in daylight. They and ε are means over polarisations. The film is free-standing and has that mean ε, and the sunlight is AM1.5G. The sphere is far smaller than the wavelength, and a value for a range is a mean over photon energy. The dip is the lowest clear local minimum from 390 to 750 nm, and its place is only rough.", "The lowest plasmon is taken as the first energy at which ε₁ rises through zero with an ε₂ under 2, or under 5 if that zero is sharp. The strongest peak of energy loss can lie far higher."], "caution": "Some of these results are doubtful; see the notes after them.", "structure": {"cell": {"a": 17.064, "b": 3.681, "c": 7.695, "beta": 102.93}, "sites": [["Sc", "4i", 0.1379, 0, 0.0715], ["Sc", "4i", 0.5002, 0, 0.2029], ["B", "2a", 0, 0, 0], ["Br", "2c", 0, 0, 0.5], ["Br", "4i", 0.3304, 0, 0.1671], ["Br", "4i", 0.335, 0, 0.6653]], "relaxed_in": "r²SCAN", "starting_structure": "a calculated one from the Open Quantum Materials Database"}, "values": {"unscreened_plasma_energy_of_free_electrons_eV": 1.94, "least_unscreened_plasma_energy_over_polarisations_eV": 0.49, "polarisation_of_plasmon_and_onset": "in the direction in which the crystal conducts best", "lowest_plasmon_eV": 1.18, "interband_onset_eV": 0.31, "width_of_clear_window_above_plasmon_eV": 0.08, "reflectance_percent": {"450 nm": 17, "550 nm": 22, "633 nm": 28, "650 nm": 30}, "permittivity_at_633_nm": {"ε1": 4.1, "ε2": 6.1}, "dip_in_reflectance": {"wavelength_nm": 470, "reflectance_percent": 17}, "interband_ε2": {"0.5 eV": 5.1, "0.75 eV": 0.4, "1 eV": 0.6, "1.25 eV": 0.77, "1.5 eV": 3.0, "2 eV": 5.6, "3 eV": 2.9, "5 eV": 2.4}, "colour_CIELAB": {"L*": 54, "a*": 5, "b*": 9, "C*": 11}, "sunlight_absorbed_by_an_opaque_piece_percent": 74, "daylight_through_a_10_nm_film_percent": 63, "width_of_hyperbolic_range_eV": 0.53, "absorption_of_a_small_sphere_in_water_um2_per_um3": {"400 to 700 nm": 13, "700 to 1350 nm": 7.6}, "mean_interband_ε2_from_800_to_2500_nm": 1.4}, "ground_state": {"method": "r²SCAN", "program": "dft", "energy_above_hull_meV_per_atom": 0, "magnetic_order": "none"}, "notes_on_the_results": {"notes": ["The free electrons' plasma energy is 1.94 eV (3.2 along b, 0.9 at 5° from c and 0.5 nearly perpendicular to the bc plane). The plasmon is given for light polarised in the direction in which the crystal conducts best. With the transitions between bands, the lowest plasmon lies at 1.18 eV, where that polarisation's ε₁ rises through zero and ε₂, with the free electrons' part, is 1.1.", "Up to 8 eV, the mean ε₂ of the transitions between bands has 5 peaks, of which the lowest in energy and the most prominent are 5.9 at 0.4 eV, 7.0 at 1.8 eV, 4.7 at 4.5 eV and 7.0 at 6.8 eV. For light polarised in the direction in which the crystal conducts best, the ε₂ of the transitions between bands first reaches 1 at 0.31 eV. It stays under 1 from the plasmon up to 1.26 eV, which is a clear window of 0.08 eV, less than the transitions are smeared by.", "At 633 nm, by axis, ε is 1.3 + 3.6i along b, 3.0 + 10i nearly perpendicular to the bc plane and 8.1 + 4.8i at 4° from c. Depending on the polarisation, the reflectance runs from 20 to 38%, a contrast of 17 points by the unrounded values.", "Between 0.5 and 5 eV, a small sphere of it in water absorbs with its most prominent peak at 1.00 eV, where its cross-section for each volume is 32 μm² per μm³ and ε is −3.4 + 1.1i for the polarisation that absorbs most. The sphere's plasmon needs ε₁ near −3.5 and a small ε₂.", "From 0.58 eV to 1.11 eV the crystal is hyperbolic: ε₁ is negative for one polarisation and positive for another, and in both larger in size than ε₂. The loss matters least at 0.72 eV, where ε is −13 + 2.7i along b and 5.2 + 0.84i at 42° from c. Its lower end is set by the positive ε₁, and just beyond it ε is 3.3 + 3.6i at 42° from c. Its upper end is set by the negative ε₁, and just beyond it ε is −0.97 + 1.0i along b.", "Its free electrons move almost only along one direction. Such a metal often opens a gap by a Peierls distortion, which needs a larger cell or less symmetry than the relaxation allows."]}, "run_times": {"this_property": ["r²SCAN single point with independent-particle optics (10 atoms, 288 k-points, 144-point k-mesh for the optics, 128 bands, k·p interpolation between the k-points): 47 s on 16 vCPUs (Intel Xeon)."]}}